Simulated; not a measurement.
{"formula": "Cd3ZnO4", "space_group": "Pmn2_1", "property": "point defect", "of": {"defect": "Li on Zn's site"}, "method": {"name": "r²SCAN supercell at one k-point, searched from several starting structures in PBEsol, corrected for its size, and set against HSE06's band edges", "program": "VASP 6.6.1, with our DFT code for the band edges and the permittivity, and pydefect 0.10.1 for the correction", "known_error": "Twenty-four acceptors' levels were 0.26 eV from measured ones on average, and mostly too deep; formation energies were 0.5 eV off for Schottky and Frenkel pairs, nearly all in halides, and a like calculation of neutral oxygen vacancies was 0.8 eV off."}, "notes": ["The remaining notes are on the crystal's structure and ground state.", "The gap of an oxide of Zn, Cd, In or tetravalent Sn in r²SCAN is often half the real one."], "caution": "Some of these results are doubtful; see the notes after them.", "structure": {"cell": {"a": 7.052, "b": 6.117, "c": 5.57}, "sites": [["Cd", "2a", 0, 0.1581, 0], ["Cd", "4b", 0.2477, 0.3307, 0.498], ["Zn", "2a", 0, 0.8292, 0.4963], ["O", "2a", 0, 0.1361, 0.6028], ["O", "2a", 0, 0.8259, 0.1433], ["O", "4b", 0.233, 0.6771, 0.6003]], "relaxed_in": "r²SCAN", "starting_structure": "a calculated one from the Alexandria database"}, "values": {"host_band_gap_eV": 1.3, "stable_charges": [1, -1], "transition_levels": [{"charges": "+1/-1", "above_valence_band_eV": 0.25, "below_conduction_band_eV": 1.05}], "formation_energy_with_fermi_level_at_valence_band_top_eV": {"+1": 1.72, "-1": 2.21}, "formation_energy_with_fermi_level_in_mid_gap_eV": 1.56, "growth_for_these_energies": {"favours_the_defect": "most", "chemical_potentials_from_elements_at_0_K_eV": {"Li": -2.47, "Zn": -2.17}, "in_equilibrium_with": ["the phases into which the crystal would decompose, in its place", "O₂ gas at 1000 K and 1 bar", "solid ZnO from the Materials Project", "solid Li₁₀Zn₄O₉ from the Materials Project"]}}, "ground_state": {"method": "r²SCAN", "program": "our DFT code", "energy_above_hull_meV_per_atom": 62, "magnetic_order": "none"}, "notes_on_the_results": {"notes": ["Charges from +1 to −1 were calculated, in a supercell of 64 atoms whose images lie 10.9 Å apart. There, at one mean-value k-point, away from Γ, VASP relaxed ten defect structures with PBEsol, and then, with r²SCAN, the best at each charge that the defect held. A relaxation stops, often at its first step in the second functional, once it is predicted to gain under 4 meV more in the first or 8 meV in the second, and that gain is counted. One that runs out of steps may have up to 50 meV left. The size correction (after Kumagai and Oba) uses a static permittivity of 10.8 to 11.8 by axis, from our DFT code's perturbation theory with r²SCAN. That functional gives this crystal a direct gap of only 0.27 eV, so the permittivity is a rough one, from a coarse k-mesh that avoids the points of high symmetry.", "Aligned by the mean electrostatic potential, HSE06's valence-band top lies 0.73 eV below r²SCAN's, and its conduction-band bottom 0.31 eV above r²SCAN's, whose gap is 0.26 eV with the supercell's settings. Unless it is said below, a deep level stays put while those edges move, so its depth changes by that edge's shift.", "The level (+1/−1) takes more than one electron at once (negative U), and there the charge 0 lies 0.15 eV higher by a hydrogen-like estimate.", "At a charge of −1, it has 4 O at 1.95 to 2.00 Å, where Zn had 4 O at 1.97 Å. At a charge of +1, it has 4 O at 1.87 to 2.01 Å, where Zn had 4 O at 1.97 Å, and lies 0.4 Å off the site, and one O atom has moved 1.2 Å off its site, and two O have formed a bond of 1.55 Å.", "These energies put the crystal 62 meV per atom above its competing phases of other formulas, so it is taken as level with them, which narrows the chemical potentials' range or fixes them.", "O₂ is taken as no richer than at 1000 K and 1 bar, and all else is at 0 K. No growth is in equilibrium with so unstable a crystal. Its own atoms' chemical potentials are on average 0.06 eV higher than those that are used, and one element's may be many times that, which would shift the formation energies, but not the levels.", "The level (+1/−1) lies inside r²SCAN's own valence band, and would leave the gap if it moved with that edge to HSE06's. This Li has no valence electron left to give once the defect's charge is −1, so at +1 the further holes are on the host's atoms. Only the nearest neighbours are listed, so longer bonds may be left out."]}, "run_times": {"this_property": ["Our DFT code, r²SCAN single point (16 atoms, 48 k-points): 9 s on 4 vCPUs (AMD EPYC 9R45).", "Our DFT code, HSE06 single point (16 atoms, 64 k-points): 3.6 min on 16 vCPUs (AMD EPYC 7R43).", "Our DFT code, r²SCAN single point with band energies (16 atoms, 72 k-points, bands at 4 k-points): 23 s on 4 vCPUs (Intel Xeon 6975P-C).", "Our DFT code, r²SCAN DFPT permittivity and Born charges with their ground state (16 atoms, 36 k-points): 8.4 min on 4 vCPUs (AMD EPYC 9R45).", "Our DFT code, r²SCAN DFPT Γ-point phonons with their ground state (16 atoms, 36 k-points): 23 min on 16 vCPUs (AMD EPYC).", "pydefect, finite-size charge corrections, 11 runs: 2 to 3 s each on 4 vCPUs (AMD EPYC), summing to 26 s.", "Its runs, timed or not, include those on the perfect crystal, and any on an element, but not those behind its hull of competing phases."]}}